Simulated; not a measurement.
{"formula": "Sr2Zn3In4Sn", "space_group": "P-4m2", "property": "electric field gradients and quadrupole couplings", "method": {"name": "r²SCAN", "program": "dft", "known_error": "In our tests on 74 crystals, 83 quadrupole couplings of various elements lay typically 10% from the measured ones, and within 25% four times in five, though small ones can be far off."}, "notes": ["The gradients are for atoms at rest. Vzz is the tensor's principal value of largest size. A coupling is the size of eQVzz/h, for the isotope's tabulated quadrupole moment Q (Stone, IAEA, INDC(NDS)-0833, 2021). A site's number counts its element's sites in the structure's order.", "Spin–orbit coupling is left out, which can move the gradients at and beside In and Sn. In our tests it moved some heavy elements' by next to nothing, and Bi's in Bi₂Se₃ by over half."], "caution": "Some of these results are doubtful; see the notes after them.", "values": {"sites": {"Sr": {"Vzz_1e21_V_per_m2": 2.07, "asymmetry": 0.73, "isotope": "87Sr", "quadrupole_coupling_size_MHz": 15.3, "highest_NQR_line_MHz": 2.43}, "Zn1": {"Vzz_1e21_V_per_m2": -4.22, "asymmetry": 0.0, "isotope": "67Zn", "quadrupole_coupling_size_MHz": 12.4, "highest_NQR_line_MHz": 3.73}, "Zn2": {"Vzz_1e21_V_per_m2": -1.49, "asymmetry": 0.49, "isotope": "67Zn", "quadrupole_coupling_size_MHz": 4.39, "highest_NQR_line_MHz": 1.26}, "In1": {"Vzz_1e21_V_per_m2": -10.3, "asymmetry": 0.0, "Vzz_axis": "along c", "isotope": "115In", "quadrupole_coupling_size_MHz": 192, "highest_NQR_line_MHz": 32.0}, "In2": {"Vzz_1e21_V_per_m2": -11.3, "asymmetry": 0.0, "Vzz_axis": "along c", "isotope": "115In", "quadrupole_coupling_size_MHz": 212, "highest_NQR_line_MHz": 35.3}, "In3": {"Vzz_1e21_V_per_m2": -7.93, "asymmetry": 0.65, "Vzz_axis": "along c (towards a neighbouring Zn)", "isotope": "115In", "quadrupole_coupling_size_MHz": 148, "highest_NQR_line_MHz": 23.8}, "Sn": {"Vzz_1e21_V_per_m2": -9.03, "asymmetry": 0.0}}}, "structure": {"cell": {"a": 4.583, "c": 11.933}, "sites": [["Sr", "2g", 0, 0.5, 0.2587], ["Zn", "1a", 0, 0, 0], ["Zn", "2g", 0, 0.5, 0.6327], ["In", "1c", 0.5, 0.5, 0.5], ["In", "1d", 0, 0, 0.5], ["In", "2g", 0, 0.5, 0.8531], ["Sn", "1b", 0.5, 0.5, 0]], "relaxed_in": "r²SCAN", "starting_structure": "a calculated one from the Alexandria database"}, "ground_state": {"method": "r²SCAN", "program": "dft", "energy_above_hull_meV_per_atom": 51, "magnetic_order": "none"}, "notes_on_the_results": {"notes": ["By Löwdin's projections, In1's p orbital along the axis of Vzz holds 1.03 electrons, and the two across it 0.76 each on average; In2's p orbital along the axis of Vzz holds 1.05 electrons, and the two across it 0.76 each on average; In3's p orbital along the axis of Vzz holds 0.95 electrons, and the two across it 0.84 each on average. These counts move charge from anions to cations, so they compare only between sites with like neighbours, and to about 0.03 electron. In our tests such counts followed large changes of a gradient, but not always those of about 10%.", "At Sr, Zn1, Zn2 and Sn, a coarser mesh of k-points may change the gradient by up to a quarter, or by 0.04 × 10²¹ V/m² where it is small."]}, "run_times": {"this_property": ["r²SCAN single point with electric field gradients, 2 runs (10 atoms): 17 s (768 k-points) and 29 s (1,620 k-points) on 16 vCPUs (AMD EPYC).", "r²SCAN single point (10 atoms, 384 k-points): 59 s on 4 vCPUs (AMD EPYC).", "Together these used 16 vCPU-minutes."]}}